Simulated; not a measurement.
{"series": "Knocking atoms off a rearranged form of amorphous Al₂O₃ with OH, along the normal", "what_changes": "the kicked atoms", "about": "These values are gathered from the members' own records, and the series may have further members that aren't given here. A pair of members is compared in the methods that have both. The methods disagree on it if two put it in opposite orders, each by more than any stated margin, and it's otherwise too close to tell if one is within that margin. Signs are counted likewise. A percentage is null where the mean size is within the margin. Agreement between methods doesn't show that they're right.", "quantities": [{"quantity": "the least kick that takes it off, in eV", "methods_and_checks": ["Molecular dynamics in r²SCAN in VASP, on few k-points, with each threshold found to within 3%. Where surfaces are compared, each has one site, chosen for its few bonds to the host, and beside a foreign atom if any is. It needn't be the easiest site. A group's atoms all get the same velocity, and the threshold for a recoil of just one of them could be quite different. A sample was searched again in other functionals. Three thresholds in r²SCAN were checked against electron-beam damage. A threshold's largest part is the energy to free an atom, which was checked by 24 elements' cohesive energies, without zero-point or spin–orbit terms. In r²SCAN those are a mean of 0.36 eV (6%) off, and the differences between elements 0.51 eV (25%), of which 94% have the right sign. The three thresholds meet the marks that were set beforehand, and those differences miss theirs, of 20%. Neither check has a surface of this sort, so it's unchecked."], "members": [{"member": "Al from atom 78, with 4 bonds to O", "note": "Its own record lists doubts.", "r²SCAN": 20.2}, {"member": "Al(OH) from atom 80, with 3 bonds to O", "note": "Al(OH)₂ leaves. Its own record lists doubts.", "r²SCAN": 16.7}, {"member": "H from atom 106, with 1 bond to O", "note": "After a weaker kick it comes back while moving fast sideways, and might then bounce off.", "r²SCAN": 6.72}, {"member": "H₂O from atom 87, with 1 bond to Al", "r²SCAN": 2.0}, {"member": "OH from atom 96, with 1 bond to Al", "r²SCAN": 7.47}]}, {"quantity": "the frozen removal energy, in eV", "methods_and_checks": ["In VASP, on few k-points. The energy to take the kicked atoms far away with every atom frozen, theirs and the slab's, as single points on the r²SCAN structure. The slab and the free atoms are each neutral, and each the lowest that a few starting spins led to. The other methods start from r²SCAN's electronic states, and only rVV10 has long-range dispersion. Nothing relaxes, so it's more than a desorption energy. It can't be measured."], "members": [{"member": "Al from atom 78, with 4 bonds to O", "note": "Its own record lists doubts.", "r²SCAN": 16.86, "r²SCAN+rVV10": 17.01, "PBEsol": 16.78, "RPBE": 15.19, "HSE06": 16.73}, {"member": "Al(OH) from atom 80, with 3 bonds to O", "note": "Its own record lists doubts.", "r²SCAN": 12.03, "r²SCAN+rVV10": 12.23, "PBEsol": 11.48, "RPBE": 10.05, "HSE06": 12.07}, {"member": "H from atom 106, with 1 bond to O", "r²SCAN": 5.5, "r²SCAN+rVV10": 5.53, "PBEsol": 5.68, "RPBE": 5.23, "HSE06": 5.53}, {"member": "H₂O from atom 87, with 1 bond to Al", "r²SCAN": 1.85, "r²SCAN+rVV10": 2.01, "PBEsol": 1.81, "RPBE": 1.12, "HSE06": 1.65}, {"member": "OH from atom 96, with 1 bond to Al", "r²SCAN": 6.23, "r²SCAN+rVV10": 6.29, "PBEsol": 6.48, "RPBE": 5.76, "HSE06": 6.12}], "agreement": {"margin": 0.1, "all methods": {"on_each_member's_sign": {"agree": 5, "disagree": 0}, "on_each_pair's_order": {"agree": 10, "disagree": 0}}, "r²SCAN+rVV10 against r²SCAN": {"on_each_member's_sign": {"agree": 5, "disagree": 0}, "on_each_pair's_order": {"agree": 10, "disagree": 0}, "mean_difference": 0.12, "mean_absolute_difference_as_percent_of_the_mean_size": 1.4, "mean_absolute_difference_in_changes_between_members_as_percent_of_their_mean_size": 1.2}, "PBEsol against r²SCAN": {"on_each_member's_sign": {"agree": 5, "disagree": 0}, "on_each_pair's_order": {"agree": 10, "disagree": 0}, "mean_difference": -0.048, "mean_absolute_difference_as_percent_of_the_mean_size": 2.6, "mean_absolute_difference_in_changes_between_members_as_percent_of_their_mean_size": 5.1}, "RPBE against r²SCAN": {"on_each_member's_sign": {"agree": 5, "disagree": 0}, "on_each_pair's_order": {"agree": 10, "disagree": 0}, "mean_difference": -1.02, "mean_absolute_difference_as_percent_of_the_mean_size": 12.1, "mean_absolute_difference_in_changes_between_members_as_percent_of_their_mean_size": 12.6}, "HSE06 against r²SCAN": {"on_each_member's_sign": {"agree": 5, "disagree": 0}, "on_each_pair's_order": {"agree": 10, "disagree": 0}, "mean_difference": -0.074, "mean_absolute_difference_as_percent_of_the_mean_size": 1.2, "mean_absolute_difference_in_changes_between_members_as_percent_of_their_mean_size": 1.8}}}]}